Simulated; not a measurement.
{"formula": "SnS", "space_group": "Pnma", "property": "sound speeds, the Debye temperature, and rough estimates of the thermal conductivity", "method": {"name": "Christoffel's equation for sound, starting from the crystal as relaxed in optB86b-vdW", "program": "VASP 6.6.1", "run_in": "optB86b-vdW", "by_quantity": ["Debye temperature, longitudinal speed of sound, transverse speed of sound: optB86b-vdW, from the elastic constants"], "in_general": "The elastic constants, from strained cells in the ground state's own method, give the speeds and the Debye temperature. Cahill's model gives the conductivity of a glass, and Slack's formula a rough one for the crystal, with no scattering calculated and the anharmonicity guessed from Poisson's ratio. In our test on 51 measured crystals, with r²SCAN's elastic constants, Slack's was typically off by a factor of 2.6, either way. The ground state's own program gives the stresses. Our own scripts fit the elastic constants to them, and apply the published formulas."}, "structure": {"cell": {"a": 11.254, "b": 4.012, "c": 4.322}, "sites": [["Sn", "4c", 0.1194, 0.25, 0.118], ["S", "4c", 0.3521, 0.25, 0.0252]], "relaxed_in": "optB86b-vdW", "starting_structure": "a measured one from the Crystallography Open Database"}, "values": {"longitudinal_sound_speed_of_a_polycrystal_in_km/s": 3.53, "shear_sound_speed_of_a_polycrystal_in_km/s": 2.08, "Debye_mean_of_the_sound_speeds_in_km/s": 2.26, "highest_sound_speed_in_any_direction_in_km/s": 4.26, "lowest_sound_speed_in_any_direction_in_km/s": 1.45, "acoustic_impedance_of_a_polycrystal_in_MRayl": 18.1, "Debye_temperature_from_the_elastic_constants_in_K": 232, "least_lattice_thermal_conductivity_at_300_K_by_Cahill's_model_in_W/(m_K)": 0.49, "lattice_thermal_conductivity_at_300_K_by_Slack's_formula_in_W/(m_K)": 3.6}, "notes_on_the_results": {"notes": ["Sound, from the elastic constants by VASP's optB86b-vdW: in a polycrystal 3.53 km/s lengthwise and 2.08 in shear, from a bulk modulus of 34.5 GPa, a shear modulus of 22.1 GPa and a density of 5.13 g/cm³. Its acoustic impedance is 18.1 MRayl.", "The three waves' speeds in km/s are 3.45, 2.11 and 2.09 along a; 4.02, 2.80 and 2.11 along b; 2.82, 2.80 and 2.09 along c. Over all directions they range from 1.45 to 4.26.", "Debye temperature: 232 K, from a mean speed of 2.26 km/s, which is over the single crystal's directions and weights the slowest waves most.", "Cahill's model gives 0.49 W/(m K) at 300 K for the conductivity that its lattice would have as a glass, which is roughly the least that it could have.", "Slack's formula gives 3.6 W/(m K) at 300 K, for 8 atoms in the primitive cell and a Grüneisen parameter of 1.44, which is only guessed from Poisson's ratio, 0.24. No scattering of phonons was calculated."]}, "run_times": {"this_calculation": ["The learned potential PET-OMat, finite-difference Hessian to precondition DFT's relaxation, 7 runs (8 atoms): 8 to 14 s each on 4 vCPUs (Intel Xeon), summing to 76 s.", "VASP, optB86b-vdW relaxation in a fixed cell for the elastic constants, 7 runs (8 atoms, 270 k-points): from 1.9 min (2 steps) to 9.1 min (3 steps) on 16 vCPUs, summing to 35 min.", "Together these used 9.3 vCPU-hours."]}}